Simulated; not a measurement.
{"formula": "MgZr2Al", "space_group": "P4/mmm", "property": "electric field gradients and quadrupole couplings", "method": {"name": "r²SCAN", "program": "dft", "known_error": "In our tests on 74 crystals, 83 quadrupole couplings of various elements lay typically 10% from the measured ones, and within 25% four times in five, though small ones can be far off."}, "notes": ["The gradients are for atoms at rest. Vzz is the tensor's principal value of largest size. A coupling is the size of eQVzz/h, for the isotope's tabulated quadrupole moment Q (Stone, IAEA, INDC(NDS)-0833, 2021)."], "caution": "Some of these results are doubtful; see the notes after them.", "structure": {"cell": {"a": 3.02, "c": 9.157}, "sites": [["Mg", "1a", 0, 0, 0], ["Zr", "2h", 0.5, 0.5, 0.2798], ["Al", "1b", 0, 0, 0.5]], "relaxed_in": "r²SCAN", "starting_structure": "a calculated one from the Alexandria database"}, "values": {"sites": {"Mg": {"Vzz_1e21_V_per_m2": -1.8, "asymmetry": 0.0, "isotope": "25Mg", "quadrupole_coupling_size_MHz": 8.66, "highest_NQR_line_MHz": 2.6}, "Zr": {"Vzz_1e21_V_per_m2": -0.78, "asymmetry": 0.0, "isotope": "91Zr", "quadrupole_coupling_size_MHz": 3.33, "highest_NQR_line_MHz": 0.999}, "Al": {"Vzz_1e21_V_per_m2": -2.75, "asymmetry": 0.0, "Vzz_axis": "along c", "isotope": "27Al", "quadrupole_coupling_size_MHz": 9.76, "highest_NQR_line_MHz": 2.93}}}, "ground_state": {"method": "r²SCAN", "program": "dft", "energy_above_hull_meV_per_atom": 66, "magnetic_order": "none"}, "notes_on_the_results": {"notes": ["By Löwdin's projections, Al's p orbital along the axis of Vzz holds 0.94 electrons, and the two across it 0.73 each on average. These counts move charge from anions to cations, so they compare only between sites with like neighbours, and to about 0.03 electron. In our tests such counts followed large changes of a gradient, but not always those of about 10%.", "At Mg and Zr, a coarser mesh of k-points may change the gradient by up to a quarter, or by 0.04 × 10²¹ V/m² where it is small."]}, "run_times": {"this_property": ["r²SCAN single point with electric field gradients (4 atoms, 12,168 k-points): 10 s on 16 vCPUs (AMD EPYC).", "r²SCAN single point with electric field gradients (4 atoms, 4,704 k-points): 14 s on 4 vCPUs (AMD EPYC).", "r²SCAN single point (4 atoms, 2,420 k-points): 9 s on 4 vCPUs (AMD EPYC).", "Together these used 4.2 vCPU-minutes."]}}